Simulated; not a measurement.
{"formula": "SrNiSnAs", "space_group": "Cmcm", "property": "Bader charges", "method": {"name": "r²SCAN, with Bader's analysis of the density", "program": "our DFT code", "known_error": "In our tests on over 100 crystals, our DFT code's and VASP's mean charges of an element differed by 0.01 e in the median, and by about 0.3 e at most, in perchlorates, where our DFT code's match a calculation with all the electrons."}, "notes": ["A Bader charge is not an oxidation state: in a salt it's usually smaller, and in an alloy it also counts how the atoms share the space.", "Our own script averages the atoms' charges, and gives any maximum of the density on a bond between two like atoms of a non-metal or metalloid to those atoms.", "Electrons between the atoms, as in an electride, count as an atom's unless the density has a maximum there.", "The values leave out spin–orbit coupling."], "structure": {"cell": {"a": 4.461, "b": 17.584, "c": 4.475}, "sites": [["Sr", "4c", 0, 0.0962, 0.25], ["Ni", "4c", 0, 0.3268, 0.25], ["Sn", "4c", 0, 0.7493, 0.25], ["As", "4c", 0, 0.4569, 0.25]], "relaxed_in": "r²SCAN", "starting_structure": "a calculated one from the Open Quantum Materials Database"}, "values": {"mean_charges_e": {"Sr": 1.4, "Ni": -0.51, "Sn": -0.05, "As": -0.84}, "mean_basin_volumes_Å3": {"Sr": 18.9, "Ni": 17.0, "Sn": 24.1, "As": 27.7}}, "ground_state": {"method": "r²SCAN", "program": "our DFT code", "energy_above_hull_meV_per_atom": 80, "magnetic_order": "none"}, "run_times": {"this_property": ["Our DFT code, r²SCAN single point with Bader charges (8 atoms, 540 k-points): 39 s on 4 vCPUs (AMD EPYC)."]}}